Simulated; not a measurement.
{"formula": "Bi6VO12", "space_group": "R-3", "property": "surface energy and work function", "of": {"face": "(0 0 0 1)", "termination": "3 O, with 3 O at 0.56 Å and Bi6V at 1.06 Å beneath it as cut"}, "method": {"name": "r²SCAN on a slab", "program": "dft"}, "notes": ["The cut breaks 13.4 Bi–O (2.19 to 2.61 Å) bonds per nm², for the two new faces together.", "The slab is bare and stoichiometric. A learned potential (PET-OMat) chose its cut and starting positions, from which r²SCAN relaxed it.", "The values leave out spin–orbit coupling."], "caution": "Some of these results are doubtful; see the notes after them.", "structure": {"cell": {"a": 10.185, "c": 9.321}, "sites": [["Bi", "18f", 0.0494, 0.2452, 0.6642], ["V", "3a", 0, 0, 0], ["O", "18f", 0.0419, 0.1713, 0.8865], ["O", "18f", 0.0408, 0.2048, 0.3869]], "relaxed_in": "r²SCAN", "starting_structure": "a calculated one from the Alexandria database", "slab": {"atoms": 76, "thickness_A": 12.4, "surface_cell": {"a": 10.19, "b": 10.19, "gamma": 60.0}}}, "values": {"surface_energy_J_per_m2": null, "work_function_eV": null}, "ground_state": {"method": "r²SCAN", "program": "dft", "energy_above_hull_meV_per_atom": 103, "magnetic_order": "none"}, "notes_on_the_results": {"notes": ["More than 3.5 Å below the face, neighbouring atoms move 0.7 Å against each other as the slab relaxes, so it may no longer be a piece of this crystal. So its figures are unreliable, and none is given as a value.", "The remaining notes are on the crystal's structure and ground state.", "By learned potentials' estimate, a mixture with Bi₃VO₇ (from OQMD, space group P-1), which is large and not calculated here, lies about 6 meV per atom below the lowest calculated mixture of competing phases. That is too little for an estimate to count, so the energy above the hull may be too low. The estimate rests on a structure that a learned potential relaxed, and DFT didn't.", "The ground state's Fermi level lies about 0.3 eV below a gap of about 1.5 eV, with 1 hole between them for every 19 atoms."], "on_the_method": {"known_error": "None applies, since it gives no value."}}, "run_times": {"this_property": ["The learned potential PET-OMat, first guess at the structure, which DFT may not use (19 atoms): 10 s on 4 vCPUs (Intel Xeon).", "The learned potential PET-OMat, screening and relaxations of candidate slabs, 5 runs: from 9 s (at most 112 atoms) to 5.8 min (at most 112 atoms, 12 faces) on 16 vCPUs, summing to 12 min.", "r²SCAN relaxation in a fixed cell, 4 runs (cell with vacuum): from 57 s (76 atoms, 16 k-points, 10 steps) to 7.1 min (114 atoms, 12 k-points, 16 steps) on 16 vCPUs (AMD EPYC), summing to 14 min.", "r²SCAN single point, 7 runs: from 46 s (76 atoms, 36 k-points, cell with vacuum) to 2.6 min (114 atoms, 27 k-points, cell with vacuum) on 16 vCPUs, summing to 11 min.", "Together these used 9.9 vCPU-hours.", "These runs were for 4 cuts of its faces together."]}}